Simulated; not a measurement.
{"formula": "Ca3P14", "space_group": "P2_1/c", "property": "refractive index and optical absorption", "method": {"name": "r²SCAN by independent particles, moved to HSE06's gap, without excitons, local fields, phonons or spin–orbit coupling", "program": "dft", "known_error": "In our tests on 54 crystals with direct gaps over 1.2 eV, it missed the refractive index measured below the gap by 3% on average, while Abbe numbers were about a quarter too high, and absorption near the edge was often only half the measured."}, "notes": ["Local fields, which are strong in a molecule or a molecular ion, would lower the index most along its bonds, and can halve the birefringence.", "The onsets share the error of HSE06's gap. In our tests on 150 semiconductors to which it gave 1 to 4 eV, HSE06 missed the measured gap by 0.3 eV on average, and was up to about 1 eV too narrow in ionic ones.", "Coordinates of k are in the reciprocal axes of the conventional cell.", "The remaining notes are on the crystal's structure and ground state.", "The gap in r²SCAN is typically 20 to 30% too narrow, by our tests."], "caution": "The crystal's structure or ground state is in some doubt; see the notes after the results.", "structure": {"cell": {"a": 6.24, "b": 12.8, "c": 11.751, "beta": 124.45}, "sites": [["Ca", "2a", 0, 0, 0], ["Ca", "4e", 0.3238, 0.1477, 0.4305], ["P", "4e", 0.0352, 0.6388, 0.8701], ["P", "4e", 0.1758, 0.5138, 0.1778], ["P", "4e", 0.2052, 0.2437, 0.1216], ["P", "4e", 0.2089, 0.078, 0.8466], ["P", "4e", 0.415, 0.6867, 0.7318], ["P", "4e", 0.4223, 0.6565, 0.5506], ["P", "4e", 0.4706, 0.5246, 0.808]], "relaxed_in": "r²SCAN", "starting_structure": "a guess, made by putting other elements into another crystal's structure, and relaxing or resizing it with learned potentials"}, "values": {"refractive_index_at_long_wavelengths": 2.85, "electronic_permittivity": 8.14, "refractive_index_at_589_nm": 3.17, "refractive_index_at_589_nm_by_polarisation": {"along c": 3.12, "along b": 3.14, "perpendicular to the bc plane": 3.26}, "birefringence_at_long_wavelengths": 0.099, "birefringence_at_589_nm": 0.136, "abbe_number": null, "onset_of_direct_absorption_at_1_per_μm_eV": 2.59, "onset_above_band_gap_eV": 0.46, "onset_of_direct_absorption_at_10_per_μm_eV": 2.86, "direct_absorption_at_589_nm_per_μm": 0, "efficiency_of_an_ideal_solar_cell_0.5_μm_thick_by_direct_absorption_percent": 9.3}, "ground_state": {"method": "r²SCAN", "program": "dft", "energy_above_hull_meV_per_atom": 40, "magnetic_order": "none"}, "notes_on_the_results": {"notes": ["Every transition is moved up by 0.49 eV, which makes the least direct gap 2.33 eV, as in HSE06. The band gap in HSE06 is 2.13 eV, and without phonons nothing is absorbed between the two.", "The transition across r²SCAN's least direct gap, at a point near k = (0.48, 0.02, −0.37), is weak: its Kane energy 2|p|²/m is 0.03 eV, as a mean over polarisations. The first transition at that point whose mean Kane energy is 1 eV or more lies 0.60 eV higher.", "Some polarisation reaches 1 per μm at 2.55 eV, and at 2.65 eV all of them do, a spread of 0.10 eV. The first polarisation lies at 60° from a and the last along b, 90° apart.", "Up to 9 eV, the mean ε₂, smoothed by 0.1 eV, has a peak of 13 at 5.2 eV.", "The mean index rises by 0.3889 from 656 to 486 nm, for an Abbe number of 5.6, which doesn't count, since the crystal absorbs at or near those wavelengths.", "Sunlight (AM1.5G) offers 12.0 mA/cm² above the band gap of 2.13 eV, of which a film 500 nm thick on a mirror, with no reflection at its front, absorbs 5.6 by direct transitions. With only the radiative loss of a perfect absorber with that gap, a film's efficiency would be 9.3%.", "The remaining notes are on the crystal's structure and ground state.", "The crystal's relaxation moved far from the starting structure."]}, "run_times": {"this_property": ["HSE06 single point with band energies (34 atoms, 12 k-points, bands at 7 k-points): 40 s on 32 vCPUs (AMD EPYC).", "r²SCAN single point with independent-particle optics (34 atoms, 24 k-points, 274 bands, k·p interpolation between the k-points): 62 s on 16 vCPUs (AMD EPYC).", "r²SCAN single point with independent-particle optics (34 atoms, 24 k-points, 1 k-point for the optics, 87 empty bands): 21 s on 16 vCPUs (AMD EPYC).", "Together these used 43 vCPU-minutes."]}}